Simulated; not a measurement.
{"formula": "CuAs2O4", "space_group": "P4_2/mbc", "property": "the elastic constants, and the bulk, shear and Young's moduli, in a hybrid", "method": {"name": "small strains in a hybrid, starting from the crystal as relaxed in r²SCAN0", "program": "dft", "run_in": "r²SCAN0", "as_run": ["The DFT code strained the relaxed crystal in r²SCAN0. Its stresses aren't corrected for its coarse k-mesh, since we make no such correction for a magnetic insulator."], "by_quantity": ["bulk modulus: r²SCAN0, Hill's mean"], "in_general": "The crystal is strained slightly along each independent direction, in the hybrid that relaxed it and its own magnetic order. Each cell's atoms are relaxed on a coarse k-mesh, and r²SCAN's change of stress on a fine one corrects for that, except in a magnetic or correlated insulator, or where a strain nearly closes r²SCAN's gap. The moduli are Hill's means at 0 K. The DFT code relaxes the crystal and each strained cell's atoms, and gives the stresses. Our own scripts combine them and fit the constants."}, "notes": ["The DFT code strained the relaxed crystal in r²SCAN0. Its stresses aren't corrected for its coarse k-mesh, since we make no such correction for a magnetic insulator."], "caution": "Some of these results are doubtful; see the notes after them.", "values": {"bulk_modulus_in_GPa": 39, "shear_modulus_in_GPa": 20, "Young's_modulus_in_GPa": 52}, "structure": {"cell": {"a": 8.608, "c": 5.514}, "sites": [["Cu", "4d", 0, 0.5, 0.25], ["As", "8h", 0.16, 0.2017, 0], ["O", "8g", 0.2044, 0.7044, 0.25], ["O", "8h", 0.1201, 0.4002, 0]], "relaxed_in": "r²SCAN0", "starting_structure": "a measured one from the Crystallography Open Database"}, "notes_on_the_results": {"notes": ["Elastic constants in GPa (atoms relaxed under strains of about 1%, x along a and y in the plane of a and b): C₁₁ = 38.9, C₁₂ = 30.4, C₁₃ = 18.8, C₃₃ = 189, C₄₄ = 22.3, C₆₆ = 28.6.", "A polycrystal, by Hill's mean: bulk modulus 39.1 GPa, shear modulus 20.5 GPa, Young's modulus 52.3 GPa, Poisson's ratio 0.28. The crystal is so anisotropic that the mean is only a rough guide, since Reuss's and Voigt's bounds put the shear modulus between 13.1 and 27.9 GPa."]}, "run_times": {"this_calculation": ["r²SCAN0 relaxation in a fixed cell for the elastic constants, 5 runs (28 atoms, 16 k-points, spin-polarised): from 49 s (1 step) to 3.2 min (6 steps) on 16 vCPUs, summing to 12 min."]}}